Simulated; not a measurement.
{"material": "amorphous Hf₀.₈Ti₀.₂O₁.₇₁N₀.₁₉ on GaN", "family": "amorphous insulators on GaN and silicon carbide", "design": {"channel": "GaN", "host": "Hf", "guest": "Ti", "share": 0.2, "nitrogen": 0.1}, "what": "one periodic stack of amorphous Hf₀.₈Ti₀.₂O₁.₇₁N₀.₁₉ and GaN(0001), with two interfaces", "formula": "Ga120Hf29Ti7H18N128O69", "method": "Quenched from the melt with the learned potential PET-MAD, and partly relaxed in r²SCAN with the channel's inner planes held. The barriers use this stack's line-up, HSE06 edges for the channel, and dielectric-dependent PBE0 edges for the vibrating glass. The channel is two mirrored halves, whose backs are capped with hydrogen and face each other across a gap.", "check_against_measurements": {"summary": "Barriers for holes were compared with 18 photoemission values from three groups, mostly of simple oxides on GaN. A change of insulator within one group's values was 0.63 eV off, against 1.03 eV for predicting no change, but among the metal oxides alone it was hardly better than predicting no change. Barriers for electrons failed the same check (1.6 eV off, no better than no change), and oxynitrides, the interface's own dipole and the other properties are unchecked.", "properties": {"barrier for holes": {"bar": "missed, with an error in a change of 0.63 eV, where 0.5 was allowed and predicting no change gives 1.03", "least_change_taken_as_resolved": "0.65 eV"}}, "failed": {"barrier for electrons": "an error in a change of 1.63 eV, against a bar of 0.50 and 1.60 for predicting no change"}}, "known_limit": "Against 12 measured cases on GaN and SiC, ten of this method's conduction edges were within about 0.8 eV, as often high as low. MgO's was about 3 eV too low, and that of an oxide of Al and Ti 1.5 eV too high. So a change in the barrier for electrons between insulators was no better than predicting none.", "caveats": ["By our own rule, a cell is partly crystallised if its cations' strongest Bragg peak is over half a perfect crystal's. Glassy ones have 0.15 to 0.4 of it, and some lie between.", "The hybrid's gaps of these glasses can miss those of real films by about 2 eV either way. Silica's is 9.9 eV against a measured 8.9 (Afanas'ev and Stesmans, 2000), and MgO's barriers on GaN are 2.3 eV for holes and 0.1 for electrons, against a measured 1.2 and 2.8 (Supardan and colleagues, 2019)."], "against_photoemission": "This very pair wasn't compared. In the check's HfO₂ on GaN, the barrier for holes is 0.31 eV above the median of 2 series of measurements (whose values span 1.3 eV). Nitrogen moves the valence edge, and this design may miss by another amount.", "quench_ps": 13.8, "partly_crystallised": false, "strongest_bragg_peak_of_the_cations": 0.348, "barriers_ev": {"electrons": 1.003, "holes": 0.539}, "r2scan_gap_at_one_k_point_ev": 1.989, "largest_force_left_ev_angstrom": 0.024, "structure_from_learned_potential": {"lattice_angstrom": [[9.567, 5.524, 0.0], [-9.567, 5.524, 0.0], [0.0, 0.0, 44.432]], "sites_fractional": [["Ga", 0.0028, 0.5026, 0.6313], ["Ga", 0.1715, 0.837, 0.6311], ["Ga", 0.0046, 0.005, 0.6321], ["Ga", 0.1703, 0.3377, 0.6316], ["Ga", 0.3382, 0.6703, 0.6315], ["Ga", 0.337, 0.17, 0.6305], ["Ga", 0.5043, 0.5051, 0.631], ["Ga", 0.6732, 0.8369, 0.6315], ["Ga", 0.5053, 0.006, 0.6294], ["Ga", 0.6696, 0.3349, 0.6322], ["Ga", 0.836, 0.6691, 0.6299], ["Ga", 0.837, 0.172, 0.6307], ["N", 0.1723, 0.6715, 0.6175], ["N", 0.3368, 0.003, 0.6166], ["N", 0.1701, 0.1702, 0.6171], ["N", 0.3374, 0.5039, 0.6169], ["N", 0.5053, 0.8375, 0.6172], ["N", 0.503, 0.3378, 0.6177], ["N", 0.6701, 0.6699, 0.6165], ["N", 0.8379, 0.0033, 0.6175], ["N", 0.6693, 0.1703, 0.6156], ["N", 0.8346, 0.5023, 0.6173], ["N", 0.0039, 0.8369, 0.6173], ["N", 0.0053, 0.337, 0.616], ["Ga", 0.1675, 0.6671, 0.5732], ["Ga", 0.3336, 0.0003, 0.5727], ["Ga", 0.1669, 0.1672, 0.5731], ["Ga", 0.3336, 0.5002, 0.573], ["Ga", 0.5007, 0.8336, 0.5731], ["Ga", 0.5008, 0.334, 0.5733], ["Ga", 0.6668, 0.6671, 0.5727], ["Ga", 0.834, 0.0006, 0.5733], ["Ga", 0.6673, 0.1675, 0.5725], ["Ga", 0.8333, 0.4996, 0.5731], ["Ga", 0.0007, 0.8342, 0.573], ["Ga", 0.0008, 0.3337, 0.5729], ["N", 0.0, 0.5, 0.5586], ["N", 0.1667, 0.8333, 0.5586], ["N", 0.0, 0.0, 0.5586], ["N", 0.1667, 0.3333, 0.5586], ["N", 0.3333, 0.6667, 0.5586], ["N", 0.3333, 0.1667, 0.5586], ["N", 0.5, 0.5, 0.5586], ["N", 0.6667, 0.8333, 0.5586], ["N", 0.5, 0.0, 0.5586], ["N", 0.6667, 0.3333, 0.5586], ["N", 0.8333, 0.6667, 0.5586], ["N", 0.8333, 0.1667, 0.5586], ["Ga", 0.0, 0.5, 0.5146], ["Ga", 0.1667, 0.8333, 0.5146], ["Ga", 0.0, 0.0, 0.5146], ["Ga", 0.1667, 0.3333, 0.5146], ["Ga", 0.3333, 0.6667, 0.5146], ["Ga", 0.3333, 0.1667, 0.5146], ["Ga", 0.5, 0.5, 0.5146], ["Ga", 0.6667, 0.8333, 0.5146], ["Ga", 0.5, 0.0, 0.5146], ["Ga", 0.6667, 0.3333, 0.5146], ["Ga", 0.8333, 0.6667, 0.5146], ["Ga", 0.8333, 0.1667, 0.5146], ["N", 0.1667, 0.6667, 0.5002], ["N", 0.3333, 1.0, 0.5002], ["N", 0.1667, 0.1667, 0.5002], ["N", 0.3333, 0.5, 0.5002], ["N", 0.5, 0.8333, 0.5002], ["N", 0.5, 0.3333, 0.5002], ["N", 0.6667, 0.6667, 0.5002], ["N", 0.8333, 1.0, 0.5002], ["N", 0.6667, 0.1667, 0.5002], ["N", 0.8333, 0.5, 0.5002], ["N", 0.0, 0.8333, 0.5002], ["N", 1.0, 0.3333, 0.5002], ["Ga", 0.1667, 0.6667, 0.4561], ["Ga", 0.3333, 1.0, 0.4561], ["Ga", 0.1667, 0.1667, 0.4561], ["Ga", 0.3333, 0.5, 0.4561], ["Ga", 0.5, 0.8333, 0.4561], ["Ga", 0.5, 0.3333, 0.4561], ["Ga", 0.6667, 0.6667, 0.4561], ["Ga", 0.8333, 1.0, 0.4561], ["Ga", 0.6667, 0.1667, 0.4561], ["Ga", 0.8333, 0.5, 0.4561], ["Ga", 0.0, 0.8333, 0.4561], ["Ga", 1.0, 0.3333, 0.4561], ["N", 0.0, 0.5, 0.4417], ["N", 0.1667, 0.8333, 0.4417], ["N", 0.0, 0.0, 0.4417], ["N", 0.1667, 0.3333, 0.4417], ["N", 0.3333, 0.6667, 0.4417], ["N", 0.3333, 0.1667, 0.4417], ["N", 0.5, 0.5, 0.4417], ["N", 0.6667, 0.8333, 0.4417], ["N", 0.5, 0.0, 0.4417], ["N", 0.6667, 0.3333, 0.4417], ["N", 0.8333, 0.6667, 0.4417], ["N", 0.8333, 0.1667, 0.4417], ["Ga", 0.0, 0.5, 0.3977], ["Ga", 0.1667, 0.8333, 0.3977], ["Ga", 0.0, 0.0, 0.3977], ["Ga", 0.1667, 0.3333, 0.3977], ["Ga", 0.3333, 0.6667, 0.3977], ["Ga", 0.3333, 0.1667, 0.3977], ["Ga", 0.5, 0.5, 0.3977], ["Ga", 0.6667, 0.8333, 0.3977], ["Ga", 0.5, 0.0, 0.3977], ["Ga", 0.6667, 0.3333, 0.3977], ["Ga", 0.8333, 0.6667, 0.3977], ["Ga", 0.8333, 0.1667, 0.3977], ["N", 0.1667, 0.6667, 0.3833], ["N", 0.3333, 1.0, 0.3833], ["N", 0.1667, 0.1667, 0.3833], ["N", 0.3333, 0.5, 0.3833], ["N", 0.5, 0.8333, 0.3833], ["N", 0.5, 0.3333, 0.3833], ["N", 0.6667, 0.6667, 0.3833], ["N", 0.8333, 1.0, 0.3833], ["N", 0.6667, 0.1667, 0.3833], ["N", 0.8333, 0.5, 0.3833], ["N", 0.0, 0.8333, 0.3833], ["N", 1.0, 0.3333, 0.3833], ["H", 0.3333, 1.0, 0.3603], ["H", 0.1667, 0.1667, 0.3603], ["H", 0.3333, 0.5, 0.3603], ["H", 0.5, 0.8333, 0.3603], ["H", 0.6667, 0.6667, 0.3603], ["H", 0.6667, 0.1667, 0.3603], ["H", 0.8333, 0.5, 0.3603], ["H", 0.0, 0.8333, 0.3603], ["H", 1.0, 0.3333, 0.3603], ["Ga", 1.0, 0.4973, 0.9981], ["Ga", 0.1611, 0.8299, 0.0036], ["Ga", 0.0003, 0.9983, 0.0023], ["Ga", 0.1663, 0.3356, 1.0], ["Ga", 0.3329, 0.6695, 1.0], ["Ga", 0.3328, 0.1695, 0.0014], ["Ga", 0.5089, 0.5025, 0.9988], ["Ga", 0.6662, 0.8358, 0.0019], ["Ga", 0.4954, 0.9983, 1.0], ["Ga", 0.6636, 0.329, 0.9977], ["Ga", 0.834, 0.6684, 0.9996], ["Ga", 0.8323, 0.1641, 0.0006], ["N", 0.1637, 0.6623, 0.0147], ["N", 0.3294, 0.0003, 0.0148], ["N", 0.1667, 0.1694, 0.0146], ["N", 0.3382, 0.5025, 0.0124], ["N", 0.4958, 0.8346, 0.0152], ["N", 0.5011, 0.3332, 0.0144], ["N", 0.6697, 0.6701, 0.015], ["N", 0.8351, 0.0005, 0.0151], ["N", 0.6626, 0.1632, 0.0142], ["N", 0.8318, 0.4977, 0.0123], ["N", 0.9967, 0.8313, 0.0162], ["N", 0.0004, 0.3335, 0.0147], ["Ga", 0.166, 0.6649, 0.0586], ["Ga", 0.3336, 0.0005, 0.0588], ["Ga", 0.167, 0.1674, 0.0587], ["Ga", 0.3347, 0.5004, 0.0576], ["Ga", 0.4991, 0.8337, 0.0588], ["Ga", 0.5011, 0.3339, 0.0583], ["Ga", 0.6673, 0.667, 0.0585], ["Ga", 0.8335, 0.0003, 0.0588], ["Ga", 0.6659, 0.1664, 0.0581], ["Ga", 0.8332, 0.4994, 0.0573], ["Ga", 0.9989, 0.8326, 0.0594], ["Ga", 0.0002, 0.3337, 0.0583], ["N", 0.0, 0.5, 0.0729], ["N", 0.1667, 0.8333, 0.0729], ["N", 0.0, 0.0, 0.0729], ["N", 0.1667, 0.3333, 0.0729], ["N", 0.3333, 0.6667, 0.0729], ["N", 0.3333, 0.1667, 0.0729], ["N", 0.5, 0.5, 0.0729], ["N", 0.6667, 0.8333, 0.0729], ["N", 0.5, 0.0, 0.0729], ["N", 0.6667, 0.3333, 0.0729], ["N", 0.8333, 0.6667, 0.0729], ["N", 0.8333, 0.1667, 0.0729], ["Ga", 0.0, 0.5, 0.1169], ["Ga", 0.1667, 0.8333, 0.1169], ["Ga", 0.0, 0.0, 0.1169], ["Ga", 0.1667, 0.3333, 0.1169], ["Ga", 0.3333, 0.6667, 0.1169], ["Ga", 0.3333, 0.1667, 0.1169], ["Ga", 0.5, 0.5, 0.1169], ["Ga", 0.6667, 0.8333, 0.1169], ["Ga", 0.5, 0.0, 0.1169], ["Ga", 0.6667, 0.3333, 0.1169], ["Ga", 0.8333, 0.6667, 0.1169], ["Ga", 0.8333, 0.1667, 0.1169], ["N", 0.1667, 0.6667, 0.1313], ["N", 0.3333, 1.0, 0.1313], ["N", 0.1667, 0.1667, 0.1313], ["N", 0.3333, 0.5, 0.1313], ["N", 0.5, 0.8333, 0.1313], ["N", 0.5, 0.3333, 0.1313], ["N", 0.6667, 0.6667, 0.1313], ["N", 0.8333, 1.0, 0.1313], ["N", 0.6667, 0.1667, 0.1313], ["N", 0.8333, 0.5, 0.1313], ["N", 0.0, 0.8333, 0.1313], ["N", 1.0, 0.3333, 0.1313], ["Ga", 0.1667, 0.6667, 0.1754], ["Ga", 0.3333, 1.0, 0.1754], ["Ga", 0.1667, 0.1667, 0.1754], ["Ga", 0.3333, 0.5, 0.1754], ["Ga", 0.5, 0.8333, 0.1754], ["Ga", 0.5, 0.3333, 0.1754], ["Ga", 0.6667, 0.6667, 0.1754], ["Ga", 0.8333, 1.0, 0.1754], ["Ga", 0.6667, 0.1667, 0.1754], ["Ga", 0.8333, 0.5, 0.1754], ["Ga", 0.0, 0.8333, 0.1754], ["Ga", 1.0, 0.3333, 0.1754], ["N", 0.0, 0.5, 0.1898], ["N", 0.1667, 0.8333, 0.1898], ["N", 0.0, 0.0, 0.1898], ["N", 0.1667, 0.3333, 0.1898], ["N", 0.3333, 0.6667, 0.1898], ["N", 0.3333, 0.1667, 0.1898], ["N", 0.5, 0.5, 0.1898], ["N", 0.6667, 0.8333, 0.1898], ["N", 0.5, 0.0, 0.1898], ["N", 0.6667, 0.3333, 0.1898], ["N", 0.8333, 0.6667, 0.1898], ["N", 0.8333, 0.1667, 0.1898], ["Ga", 0.0, 0.5, 0.2338], ["Ga", 0.1667, 0.8333, 0.2338], ["Ga", 0.0, 0.0, 0.2338], ["Ga", 0.1667, 0.3333, 0.2338], ["Ga", 0.3333, 0.6667, 0.2338], ["Ga", 0.3333, 0.1667, 0.2338], ["Ga", 0.5, 0.5, 0.2338], ["Ga", 0.6667, 0.8333, 0.2338], ["Ga", 0.5, 0.0, 0.2338], ["Ga", 0.6667, 0.3333, 0.2338], ["Ga", 0.8333, 0.6667, 0.2338], ["Ga", 0.8333, 0.1667, 0.2338], ["N", 0.1667, 0.6667, 0.2482], ["N", 0.3333, 1.0, 0.2482], ["N", 0.1667, 0.1667, 0.2482], ["N", 0.3333, 0.5, 0.2482], ["N", 0.5, 0.8333, 0.2482], ["N", 0.5, 0.3333, 0.2482], ["N", 0.6667, 0.6667, 0.2482], ["N", 0.8333, 1.0, 0.2482], ["N", 0.6667, 0.1667, 0.2482], ["N", 0.8333, 0.5, 0.2482], ["N", 0.0, 0.8333, 0.2482], ["N", 1.0, 0.3333, 0.2482], ["H", 0.3333, 1.0, 0.2712], ["H", 0.1667, 0.1667, 0.2712], ["H", 0.3333, 0.5, 0.2712], ["H", 0.5, 0.8333, 0.2712], ["H", 0.6667, 0.6667, 0.2712], ["H", 0.6667, 0.1667, 0.2712], ["H", 0.8333, 0.5, 0.2712], ["H", 0.0, 0.8333, 0.2712], ["H", 1.0, 0.3333, 0.2712], ["O", 0.1859, 0.6103, 0.8284], ["O", 0.0132, 0.3216, 0.9089], ["Hf", 0.1848, 0.6806, 0.7448], ["Hf", 0.1607, 0.1768, 0.7025], ["O", 0.3707, 0.3997, 0.8362], ["Hf", 0.2422, 0.7101, 0.8679], ["O", 0.3246, 0.6862, 0.9577], ["O", 0.3573, 0.8608, 0.7209], ["O", 0.2438, 0.533, 0.8801], ["O", 0.1646, 0.1429, 0.7948], ["N", 0.0093, 0.0291, 0.9036], ["Hf", 0.3408, 0.5035, 0.6993], ["O", 0.2597, 0.2687, 0.8969], ["O", 0.6522, 0.3099, 0.6729], ["O", 0.6605, 0.5134, 0.7229], ["O", 0.8283, 0.1703, 0.9603], ["N", 0.8303, 0.1943, 0.672], ["O", 0.9738, 0.7461, 0.788], ["O", 0.4429, 0.9941, 0.9577], ["Hf", 0.5826, 0.5493, 0.8192], ["O", 0.9725, 0.2519, 0.7859], ["O", 0.7519, 0.1577, 0.8985], ["O", 0.63, 0.1604, 0.845], ["O", 0.6763, 0.1305, 0.7777], ["O", 0.7895, 0.4386, 0.9033], ["Hf", 0.5244, 0.8517, 0.696], ["O", 0.899, 0.7465, 0.9013], ["Hf", 0.3516, 0.2303, 0.8128], ["Hf", 0.5801, 0.0043, 0.8743], ["Hf", 0.7659, 0.7767, 0.8713], ["O", 0.0321, 0.996, 0.9611], ["O", 0.6601, 0.7059, 0.9121], ["O", 0.5561, 0.6397, 0.8589], ["Hf", 0.845, 0.1448, 0.75], ["Ti", 0.6773, 0.6533, 0.6973], ["O", 0.0232, 0.0073, 0.6742], ["O", 0.0244, 0.7031, 0.7263], ["O", 0.1895, 0.5307, 0.7188], ["Hf", 0.6847, 0.2775, 0.8047], ["Hf", 0.7063, 0.5578, 0.9278], ["O", 0.8246, 0.9706, 0.776], ["O", 0.1668, 0.331, 0.9575], ["O", 0.5501, 0.4246, 0.8946], ["Hf", 0.8508, 0.6094, 0.7567], ["O", 0.5183, 0.5316, 0.6735], ["Hf", 0.3767, 0.7386, 0.8026], ["Hf", 0.0028, 0.3537, 0.6963], ["O", 0.5264, 0.8592, 0.7702], ["N", 0.013, 0.1901, 0.7242], ["Hf", 0.1352, 0.9814, 0.8724], ["Ti", 0.3291, 0.0145, 0.6957], ["Hf", 0.9219, 0.1369, 0.8845], ["Ti", 0.959, 0.7532, 0.828], ["Ti", 0.2702, 0.8407, 0.9348], ["O", 0.0106, 0.5034, 0.6715], ["Hf", 0.5146, 0.337, 0.7463], ["Hf", 0.9802, 0.0795, 0.8095], ["Hf", 0.1695, 0.1754, 0.9344], ["O", 0.652, 0.0172, 0.7238], ["Hf", 0.6353, 0.3224, 0.8748], ["N", 0.65, 0.2998, 0.9546], ["Hf", 0.6592, 0.7824, 0.7638], ["O", 0.512, 0.1443, 0.8984], ["O", 0.5737, 0.5186, 0.9602], ["O", 0.5406, 0.6934, 0.7231], ["O", 0.6696, 0.8263, 0.6736], ["O", 0.134, 0.8048, 0.9621], ["O", 0.8619, 0.6913, 0.9576], ["O", 0.3804, 0.5351, 0.9237], ["O", 0.3291, 0.1489, 0.6726], ["O", 0.1141, 0.7923, 0.8556], ["O", 0.35, 0.3414, 0.7221], ["Hf", 0.0032, 0.8366, 0.6986], ["O", 0.8255, 0.7799, 0.7271], ["O", 0.7295, 0.9486, 0.8698], ["O", 0.8294, 0.2971, 0.7245], ["O", 0.1832, 0.0052, 0.7194], ["O", 0.2974, 0.8436, 0.7776], ["O", 0.3722, 0.6786, 0.6732], ["O", 0.4447, 0.8479, 0.9048], ["O", 0.997, 0.5359, 0.7664], ["O", 0.873, 0.4062, 0.8207], ["O", 0.9928, 0.199, 0.8441], ["O", 0.5811, 0.3563, 0.8316], ["O", 0.8345, 0.6921, 0.6724], ["O", 0.4822, 0.1462, 0.7241], ["Hf", 0.838, 0.3096, 0.9331], ["Hf", 0.387, 0.4605, 0.8798], ["N", 0.2047, 0.9424, 0.9139], ["O", 0.707, 0.4058, 0.7691], ["O", 0.2452, 0.5797, 0.7759], ["O", 0.1677, 0.6741, 0.9117], ["N", 0.9611, 0.9214, 0.8407], ["Hf", 0.1787, 0.4991, 0.9275], ["Hf", 0.0484, 0.4518, 0.7997], ["Hf", 0.5123, 0.7395, 0.9317], ["O", 0.5048, 0.0066, 0.6727], ["O", 0.4591, 0.4008, 0.7824], ["O", 0.46, 0.1646, 0.783], ["O", 0.4216, 0.847, 0.845], ["N", 0.7807, 0.6393, 0.8412], ["N", 0.1832, 0.3448, 0.6746], ["Hf", 0.4796, 0.0085, 0.758], ["O", 0.6394, 0.8482, 0.9624], ["O", 0.5288, 0.6868, 0.8013], ["O", 0.1766, 0.858, 0.6733], ["Ti", 0.4827, 0.1633, 0.9396], ["Ti", 0.6906, 0.1924, 0.6935], ["Ti", 0.0091, 0.8523, 0.9338], ["O", 0.0068, 0.4734, 0.956], ["O", 0.7076, 0.6445, 0.7797], ["O", 0.2976, 0.1077, 0.8488], ["O", 0.3387, 0.1863, 0.9578]]}, "structure_after_r2scan": {"lattice_angstrom": [[9.567, 5.524, 0.0], [-9.567, 5.524, 0.0], [0.0, 0.0, 44.432]], "sites_fractional": [["Ga", 0.0022, 0.5012, 0.6315], ["Ga", 0.1702, 0.8352, 0.6313], ["Ga", 0.0038, 0.0033, 0.6323], ["Ga", 0.1694, 0.3358, 0.632], ["Ga", 0.3374, 0.6684, 0.6315], ["Ga", 0.3362, 0.1682, 0.6307], ["Ga", 0.5034, 0.5037, 0.6311], ["Ga", 0.6723, 0.8353, 0.6316], ["Ga", 0.5045, 0.0043, 0.6295], ["Ga", 0.6686, 0.3333, 0.6323], ["Ga", 0.8352, 0.6678, 0.63], ["Ga", 0.8361, 0.171, 0.631], ["N", 0.1715, 0.67, 0.6175], ["N", 0.3359, 0.0013, 0.6166], ["N", 0.1695, 0.1685, 0.6172], ["N", 0.3367, 0.5023, 0.617], ["N", 0.5047, 0.836, 0.6172], ["N", 0.5022, 0.3363, 0.6177], ["N", 0.6695, 0.6687, 0.6165], ["N", 0.8374, 0.002, 0.6176], ["N", 0.6683, 0.169, 0.6157], ["N", 0.834, 0.501, 0.6173], ["N", 0.0031, 0.8355, 0.6174], ["N", 0.0047, 0.3359, 0.6162], ["Ga", 0.1673, 0.667, 0.5734], ["Ga", 0.3336, 0.0, 0.5728], ["Ga", 0.1667, 0.1671, 0.5733], ["Ga", 0.3333, 0.5, 0.5732], ["Ga", 0.5007, 0.8335, 0.5732], ["Ga", 0.5006, 0.3339, 0.5734], ["Ga", 0.6668, 0.667, 0.5728], ["Ga", 0.834, 0.0005, 0.5735], ["Ga", 0.6672, 0.1673, 0.5726], ["Ga", 0.8332, 0.4996, 0.5733], ["Ga", 0.0006, 0.834, 0.5732], ["Ga", 0.0008, 0.3336, 0.573], ["N", 0.0, 0.5, 0.5586], ["N", 0.1667, 0.8333, 0.5586], ["N", 0.0, 0.0, 0.5586], ["N", 0.1667, 0.3333, 0.5586], ["N", 0.3333, 0.6667, 0.5586], ["N", 0.3333, 0.1667, 0.5586], ["N", 0.5, 0.5, 0.5586], ["N", 0.6667, 0.8333, 0.5586], ["N", 0.5, 0.0, 0.5586], ["N", 0.6667, 0.3333, 0.5586], ["N", 0.8333, 0.6667, 0.5586], ["N", 0.8333, 0.1667, 0.5586], ["Ga", 0.0, 0.5, 0.5146], ["Ga", 0.1667, 0.8333, 0.5146], ["Ga", 0.0, 0.0, 0.5146], ["Ga", 0.1667, 0.3333, 0.5146], ["Ga", 0.3333, 0.6667, 0.5146], ["Ga", 0.3333, 0.1667, 0.5146], ["Ga", 0.5, 0.5, 0.5146], ["Ga", 0.6667, 0.8333, 0.5146], ["Ga", 0.5, 0.0, 0.5146], ["Ga", 0.6667, 0.3333, 0.5146], ["Ga", 0.8333, 0.6667, 0.5146], ["Ga", 0.8333, 0.1667, 0.5146], ["N", 0.1667, 0.6667, 0.5002], ["N", 0.3333, 1.0, 0.5002], ["N", 0.1667, 0.1667, 0.5002], ["N", 0.3333, 0.5, 0.5002], ["N", 0.5, 0.8333, 0.5002], ["N", 0.5, 0.3333, 0.5002], ["N", 0.6667, 0.6667, 0.5002], ["N", 0.8333, 1.0, 0.5002], ["N", 0.6667, 0.1667, 0.5002], ["N", 0.8333, 0.5, 0.5002], ["N", 0.0, 0.8333, 0.5002], ["N", 1.0, 0.3333, 0.5002], ["Ga", 0.1667, 0.6667, 0.4561], ["Ga", 0.3333, 1.0, 0.4561], ["Ga", 0.1667, 0.1667, 0.4561], ["Ga", 0.3333, 0.5, 0.4561], ["Ga", 0.5, 0.8333, 0.4561], ["Ga", 0.5, 0.3333, 0.4561], ["Ga", 0.6667, 0.6667, 0.4561], ["Ga", 0.8333, 1.0, 0.4561], ["Ga", 0.6667, 0.1667, 0.4561], ["Ga", 0.8333, 0.5, 0.4561], ["Ga", 0.0, 0.8333, 0.4561], ["Ga", 1.0, 0.3333, 0.4561], ["N", 0.0, 0.5, 0.4417], ["N", 0.1667, 0.8333, 0.4417], ["N", 0.0, 0.0, 0.4417], ["N", 0.1667, 0.3333, 0.4417], ["N", 0.3333, 0.6667, 0.4417], ["N", 0.3333, 0.1667, 0.4417], ["N", 0.5, 0.5, 0.4417], ["N", 0.6667, 0.8333, 0.4417], ["N", 0.5, 0.0, 0.4417], ["N", 0.6667, 0.3333, 0.4417], ["N", 0.8333, 0.6667, 0.4417], ["N", 0.8333, 0.1667, 0.4417], ["Ga", 0.0, 0.5, 0.3977], ["Ga", 0.1667, 0.8333, 0.3977], ["Ga", 0.0, 0.0, 0.3977], ["Ga", 0.1667, 0.3333, 0.3977], ["Ga", 0.3333, 0.6667, 0.3977], ["Ga", 0.3333, 0.1667, 0.3977], ["Ga", 0.5, 0.5, 0.3977], ["Ga", 0.6667, 0.8333, 0.3977], ["Ga", 0.5, 0.0, 0.3977], ["Ga", 0.6667, 0.3333, 0.3977], ["Ga", 0.8333, 0.6667, 0.3977], ["Ga", 0.8333, 0.1667, 0.3977], ["N", 0.1667, 0.6667, 0.3833], ["N", 0.3333, 1.0, 0.3833], ["N", 0.1667, 0.1667, 0.3833], ["N", 0.3333, 0.5, 0.3833], ["N", 0.5, 0.8333, 0.3833], ["N", 0.5, 0.3333, 0.3833], ["N", 0.6667, 0.6667, 0.3833], ["N", 0.8333, 1.0, 0.3833], ["N", 0.6667, 0.1667, 0.3833], ["N", 0.8333, 0.5, 0.3833], ["N", 0.0, 0.8333, 0.3833], ["N", 1.0, 0.3333, 0.3833], ["H", 0.3333, 1.0, 0.3603], ["H", 0.1667, 0.1667, 0.3603], ["H", 0.3333, 0.5, 0.3603], ["H", 0.5, 0.8333, 0.3603], ["H", 0.6667, 0.6667, 0.3603], ["H", 0.6667, 0.1667, 0.3603], ["H", 0.8333, 0.5, 0.3603], ["H", 0.0, 0.8333, 0.3603], ["H", 1.0, 0.3333, 0.3603], ["Ga", 0.9972, 0.495, 0.9978], ["Ga", 0.1588, 0.828, 0.003], ["Ga", 0.9985, 0.9966, 0.0021], ["Ga", 0.1645, 0.3337, 0.0001], ["Ga", 0.3303, 0.6671, 1.0], ["Ga", 0.3304, 0.1676, 0.0012], ["Ga", 0.5066, 0.501, 0.9988], ["Ga", 0.6635, 0.8338, 0.0016], ["Ga", 0.4929, 0.9963, 0.9998], ["Ga", 0.6609, 0.3268, 0.9979], ["Ga", 0.832, 0.6675, 0.9994], ["Ga", 0.8296, 0.1624, 0.0008], ["N", 0.1614, 0.6605, 0.0145], ["N", 0.3271, 0.9985, 0.0146], ["N", 0.165, 0.1677, 0.0147], ["N", 0.3362, 0.5008, 0.0127], ["N", 0.4935, 0.833, 0.0151], ["N", 0.4988, 0.3315, 0.0144], ["N", 0.6678, 0.6685, 0.015], ["N", 0.8331, 0.9983, 0.015], ["N", 0.66, 0.1613, 0.0144], ["N", 0.8301, 0.4964, 0.0122], ["N", 0.9952, 0.8301, 0.0162], ["N", 0.9983, 0.3319, 0.0146], ["Ga", 0.1656, 0.6647, 0.0584], ["Ga", 0.3332, 0.0002, 0.0586], ["Ga", 0.1667, 0.1673, 0.0587], ["Ga", 0.3345, 0.5003, 0.0576], ["Ga", 0.4989, 0.8336, 0.0586], ["Ga", 0.5007, 0.3337, 0.0582], ["Ga", 0.6672, 0.6668, 0.0584], ["Ga", 0.8332, 1.0, 0.0587], ["Ga", 0.6654, 0.1661, 0.0581], ["Ga", 0.833, 0.4993, 0.0572], ["Ga", 0.9986, 0.8324, 0.0593], ["Ga", 0.9999, 0.3336, 0.0582], ["N", 0.0, 0.5, 0.0729], ["N", 0.1667, 0.8333, 0.0729], ["N", 0.0, 0.0, 0.0729], ["N", 0.1667, 0.3333, 0.0729], ["N", 0.3333, 0.6667, 0.0729], ["N", 0.3333, 0.1667, 0.0729], ["N", 0.5, 0.5, 0.0729], ["N", 0.6667, 0.8333, 0.0729], ["N", 0.5, 0.0, 0.0729], ["N", 0.6667, 0.3333, 0.0729], ["N", 0.8333, 0.6667, 0.0729], ["N", 0.8333, 0.1667, 0.0729], ["Ga", 0.0, 0.5, 0.1169], ["Ga", 0.1667, 0.8333, 0.1169], ["Ga", 0.0, 0.0, 0.1169], ["Ga", 0.1667, 0.3333, 0.1169], ["Ga", 0.3333, 0.6667, 0.1169], ["Ga", 0.3333, 0.1667, 0.1169], ["Ga", 0.5, 0.5, 0.1169], ["Ga", 0.6667, 0.8333, 0.1169], ["Ga", 0.5, 0.0, 0.1169], ["Ga", 0.6667, 0.3333, 0.1169], ["Ga", 0.8333, 0.6667, 0.1169], ["Ga", 0.8333, 0.1667, 0.1169], ["N", 0.1667, 0.6667, 0.1313], ["N", 0.3333, 1.0, 0.1313], ["N", 0.1667, 0.1667, 0.1313], ["N", 0.3333, 0.5, 0.1313], ["N", 0.5, 0.8333, 0.1313], ["N", 0.5, 0.3333, 0.1313], ["N", 0.6667, 0.6667, 0.1313], ["N", 0.8333, 1.0, 0.1313], ["N", 0.6667, 0.1667, 0.1313], ["N", 0.8333, 0.5, 0.1313], ["N", 0.0, 0.8333, 0.1313], ["N", 1.0, 0.3333, 0.1313], ["Ga", 0.1667, 0.6667, 0.1754], ["Ga", 0.3333, 1.0, 0.1754], ["Ga", 0.1667, 0.1667, 0.1754], ["Ga", 0.3333, 0.5, 0.1754], ["Ga", 0.5, 0.8333, 0.1754], ["Ga", 0.5, 0.3333, 0.1754], ["Ga", 0.6667, 0.6667, 0.1754], ["Ga", 0.8333, 1.0, 0.1754], ["Ga", 0.6667, 0.1667, 0.1754], ["Ga", 0.8333, 0.5, 0.1754], ["Ga", 0.0, 0.8333, 0.1754], ["Ga", 1.0, 0.3333, 0.1754], ["N", 0.0, 0.5, 0.1898], ["N", 0.1667, 0.8333, 0.1898], ["N", 0.0, 0.0, 0.1898], ["N", 0.1667, 0.3333, 0.1898], ["N", 0.3333, 0.6667, 0.1898], ["N", 0.3333, 0.1667, 0.1898], ["N", 0.5, 0.5, 0.1898], ["N", 0.6667, 0.8333, 0.1898], ["N", 0.5, 0.0, 0.1898], ["N", 0.6667, 0.3333, 0.1898], ["N", 0.8333, 0.6667, 0.1898], ["N", 0.8333, 0.1667, 0.1898], ["Ga", 0.0, 0.5, 0.2338], ["Ga", 0.1667, 0.8333, 0.2338], ["Ga", 0.0, 0.0, 0.2338], ["Ga", 0.1667, 0.3333, 0.2338], ["Ga", 0.3333, 0.6667, 0.2338], ["Ga", 0.3333, 0.1667, 0.2338], ["Ga", 0.5, 0.5, 0.2338], ["Ga", 0.6667, 0.8333, 0.2338], ["Ga", 0.5, 0.0, 0.2338], ["Ga", 0.6667, 0.3333, 0.2338], ["Ga", 0.8333, 0.6667, 0.2338], ["Ga", 0.8333, 0.1667, 0.2338], ["N", 0.1667, 0.6667, 0.2482], ["N", 0.3333, 1.0, 0.2482], ["N", 0.1667, 0.1667, 0.2482], ["N", 0.3333, 0.5, 0.2482], ["N", 0.5, 0.8333, 0.2482], ["N", 0.5, 0.3333, 0.2482], ["N", 0.6667, 0.6667, 0.2482], ["N", 0.8333, 1.0, 0.2482], ["N", 0.6667, 0.1667, 0.2482], ["N", 0.8333, 0.5, 0.2482], ["N", 0.0, 0.8333, 0.2482], ["N", 1.0, 0.3333, 0.2482], ["H", 0.3333, 1.0, 0.2712], ["H", 0.1667, 0.1667, 0.2712], ["H", 0.3333, 0.5, 0.2712], ["H", 0.5, 0.8333, 0.2712], ["H", 0.6667, 0.6667, 0.2712], ["H", 0.6667, 0.1667, 0.2712], ["H", 0.8333, 0.5, 0.2712], ["H", 0.0, 0.8333, 0.2712], ["H", 1.0, 0.3333, 0.2712], ["O", 0.1778, 0.6041, 0.8285], ["O", 0.0078, 0.3089, 0.9096], ["Hf", 0.1804, 0.6756, 0.7448], ["Hf", 0.1575, 0.1732, 0.7027], ["O", 0.3616, 0.3886, 0.8358], ["Hf", 0.2354, 0.7042, 0.8678], ["O", 0.3177, 0.6768, 0.9579], ["O", 0.3538, 0.8558, 0.7208], ["O", 0.2338, 0.5238, 0.8798], ["O", 0.1556, 0.1317, 0.7954], ["N", 0.9988, 0.0149, 0.9044], ["Hf", 0.3399, 0.4999, 0.6995], ["O", 0.2494, 0.2509, 0.8958], ["O", 0.6515, 0.3054, 0.6729], ["O", 0.6567, 0.5101, 0.7228], ["O", 0.8189, 0.162, 0.9607], ["N", 0.8287, 0.1883, 0.6722], ["O", 0.9673, 0.7385, 0.7884], ["O", 0.4375, 0.9905, 0.9578], ["Hf", 0.5746, 0.5411, 0.8188], ["O", 0.9669, 0.2443, 0.7862], ["O", 0.7448, 0.1455, 0.8994], ["O", 0.6254, 0.155, 0.8454], ["O", 0.6716, 0.1256, 0.7776], ["O", 0.7793, 0.4269, 0.9034], ["Hf", 0.5209, 0.847, 0.6961], ["O", 0.8851, 0.7328, 0.9016], ["Hf", 0.3448, 0.2213, 0.8122], ["Hf", 0.5734, 0.9972, 0.8745], ["Hf", 0.7551, 0.7666, 0.8711], ["O", 0.0302, 0.9947, 0.9611], ["O", 0.6488, 0.6958, 0.9118], ["O", 0.5458, 0.6273, 0.8587], ["Hf", 0.8408, 0.138, 0.7502], ["Ti", 0.676, 0.6517, 0.6973], ["O", 0.0216, 0.004, 0.6742], ["O", 0.0201, 0.6989, 0.7265], ["O", 0.188, 0.5269, 0.7189], ["Hf", 0.6797, 0.2714, 0.8049], ["Hf", 0.6989, 0.5514, 0.9279], ["O", 0.818, 0.9626, 0.7762], ["O", 0.1639, 0.327, 0.958], ["O", 0.5407, 0.4164, 0.8946], ["Hf", 0.8462, 0.6032, 0.757], ["O", 0.5167, 0.5287, 0.6733], ["Hf", 0.3704, 0.7334, 0.8028], ["Hf", 0.0011, 0.3507, 0.6969], ["O", 0.5217, 0.8545, 0.7709], ["N", 0.0107, 0.187, 0.7245], ["Hf", 0.1344, 0.9828, 0.8718], ["Ti", 0.3263, 0.0098, 0.6958], ["Hf", 0.9126, 0.1242, 0.8849], ["Ti", 0.9539, 0.7466, 0.8285], ["Ti", 0.2617, 0.8347, 0.9346], ["O", 0.0064, 0.4984, 0.6717], ["Hf", 0.5119, 0.3326, 0.746], ["Hf", 0.9716, 0.0696, 0.8098], ["Hf", 0.1629, 0.1706, 0.9348], ["O", 0.6485, 0.0114, 0.7239], ["Hf", 0.6261, 0.3159, 0.8745], ["N", 0.6451, 0.2965, 0.9548], ["Hf", 0.6516, 0.7752, 0.764], ["O", 0.5074, 0.1384, 0.8988], ["O", 0.5646, 0.5155, 0.9599], ["O", 0.5353, 0.6884, 0.723], ["O", 0.667, 0.8231, 0.6736], ["O", 0.1266, 0.7987, 0.9619], ["O", 0.8527, 0.689, 0.9577], ["O", 0.3701, 0.5243, 0.923], ["O", 0.3288, 0.1441, 0.6723], ["O", 0.1107, 0.7904, 0.8563], ["O", 0.3473, 0.3373, 0.7218], ["Hf", 0.0003, 0.8329, 0.6991], ["O", 0.8218, 0.7772, 0.7266], ["O", 0.7214, 0.9402, 0.869], ["O", 0.8263, 0.2905, 0.7245], ["O", 0.1807, 0.0012, 0.7195], ["O", 0.2917, 0.8376, 0.7776], ["O", 0.3698, 0.6746, 0.673], ["O", 0.4377, 0.8405, 0.905], ["O", 0.9924, 0.5296, 0.7662], ["O", 0.8685, 0.4008, 0.8201], ["O", 0.9868, 0.1882, 0.8448], ["O", 0.5751, 0.3502, 0.831], ["O", 0.8331, 0.6895, 0.6724], ["O", 0.4794, 0.1413, 0.724], ["Hf", 0.8312, 0.3004, 0.9329], ["Hf", 0.3755, 0.449, 0.8793], ["N", 0.1956, 0.9342, 0.9133], ["O", 0.7024, 0.3993, 0.7689], ["O", 0.2402, 0.5744, 0.7761], ["O", 0.1607, 0.6672, 0.9117], ["N", 0.9543, 0.9128, 0.8414], ["Hf", 0.171, 0.4926, 0.927], ["Hf", 0.0442, 0.4456, 0.7995], ["Hf", 0.5032, 0.7296, 0.9317], ["O", 0.5038, 0.0021, 0.6725], ["O", 0.4524, 0.3924, 0.7818], ["O", 0.4542, 0.1571, 0.7829], ["O", 0.4154, 0.8404, 0.8451], ["N", 0.7727, 0.6323, 0.841], ["N", 0.1806, 0.3411, 0.6749], ["Hf", 0.4752, 0.0034, 0.7581], ["O", 0.6315, 0.8375, 0.9622], ["O", 0.521, 0.6792, 0.8012], ["O", 0.1734, 0.8528, 0.6734], ["Ti", 0.4783, 0.1599, 0.9396], ["Ti", 0.6889, 0.1873, 0.6934], ["Ti", 0.9986, 0.8483, 0.9325], ["O", 0.9986, 0.4655, 0.9558], ["O", 0.7005, 0.6372, 0.7794], ["O", 0.3001, 0.1011, 0.8483], ["O", 0.3331, 0.1813, 0.9578]]}, "definitions": "The barrier for holes is the channel's valence edge less the insulator's, and that for electrons is the insulator's conduction edge less the channel's. By our own rule, the glass's valence edge passes over one filled level for every 20 anions, which in oxides usually puts it 0.2 to 0.7 eV under the highest, and with nitrogen can put it further. Its conduction edge passes over up to as many empty levels that are spread over fewer than ten atoms.", "run_times": ["r²SCAN and HSE06 on the channel's crystal (4 atoms): 11 s on 16 vCPUs (Intel Xeon).", "melt, quench and vibrations of the glass with PET-MAD, 6 runs (102 atoms): 1,681 to 1,885 s each on 4 vCPUs (AMD EPYC).", "r²SCAN relaxation of the glass in the DFT code, 6 runs (102 atoms): 253 to 744 s each on 16 vCPUs (AMD EPYC, Intel Xeon).", "levels of the glass in the DFT code, once with HSE06 and twice with dielectric-dependent PBE0, 6 runs (102 atoms): 489 to 1,122 s each on 16 vCPUs (AMD EPYC, Intel Xeon).", "melt and quench of the insulator on the channel with PET-MAD, 10 runs (281 atoms): 656 to 2,277 s each on 16 vCPUs (AMD EPYC, Intel Xeon).", "r²SCAN relaxation of the stack in the DFT code, 10 runs (371 atoms): 408 to 993 s each on 16 vCPUs (AMD EPYC, Intel Xeon)."]}